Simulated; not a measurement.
{"subject": "Segregation of Sc in place of Al to the coincidence interface of Al3Sc(111) with Ti(0001)", "series": ["Guests in place of Al at the coincidence interface of Al3Sc(111) with Ti(0001), in which the guest changes", "Sc in place of Al at the interfaces of Al3Sc (L12), in which the other material or the faces that meet changes"], "method": "Plane-wave PAW r²SCAN, at a cutoff of 360 eV, with no spin–orbit coupling, zero-point energy or entropy. The periodic cell has 120 sites and one guest for every 0.87 nm² of the interface, 10.0 Å from its images. Its size is fixed, and its second interface, whose atoms are held, is 14.2 Å away across the Al3Sc. The learned potential PET-MAD proposed forms at the interface from 20 starts. r²SCAN relaxed 2 of those forms, mostly the likeliest to be lowest. The perfect crystal, in a cell of 108 sites, was searched likewise. A guest beside a vacancy wasn't tried, and a large one may lie lower there. Nor was it tried on the sites of the Ti or inside that, where it may lie lower. Relaxations ran to 0.015 eV/Å, looser than the program's default, on 4 k-points with a Gaussian smearing of 0.25 eV. Each energy is a single point on 27 k-points, at a smearing of 0.15 eV, with a search for lower electronic states, extrapolated to no smearing. In those the program solves a few k-points and interpolates to the rest, which isn't its default, and the search's trials take a coarser mesh. The other cells' meshes are about as dense. The other methods are such single points on r²SCAN's lowest structures, scaled to their own volume of Al3Sc: PBEsol (330 eV, lengths × 0.9961) and RPBE (330 eV, lengths × 1.0128). Neighbours are an element's atoms up to 1.25 times as far as its nearest. A Bader charge is left out where the program warned that the basins are ill-defined. A segregation energy is a form's energy less that of the guest's lowest form in the perfect crystal, so a negative one means that the interface binds it. Whether the guest would dissolve or precipitate isn't tested.", "known_errors": "In our tests on 6 cases at interfaces, twice the area moved the lowest segregation energy by 0.04 eV on average (8% of the mean size, and at most 0.11 eV), and the change in the work of separation by 0.07 eV on average (8% of the mean size, and at most 0.18 eV). Harder searches on other potentials found a form over 0.05 eV lower, in the bulk or at the interface, in none of 20 random cases, and on the faces in 4 of 20. None of those tests had a compound wire or SiO2. ", "lab_check": "Too few measurements could be compared to pass or fail our segregation energies at interfaces. Against the only one, a loosely measured enthalpy at Al's interface with Al₂O₃, r²SCAN bound the guest too weakly, by 57% of the measured size.", "clean_interface": {"method": "r²SCAN", "surface_cells_of_wire_and_partner": [1, 4], "angle_between_their_shortest_lattice_vectors_deg": 0.0, "wire_strain_percent": 0, "partner_principal_strains_percent": [-1.6, -1.6], "wire_thickness_A": 14.2, "partner_thickness_A": 9.5, "wire_atoms_in_a_full_layer": 12, "wire_atoms_added_at_the_interface": 0, "wires_outer_layers": [{"atoms": 12, "spacing_from_the_partners_first_layer_A": 2.37}], "pairs_across_the_interface": {"Al-Ti": {"shortest_A": 2.79, "within_3.37_A": {"pairs_per_nm2": 31.1, "mean_A": 2.86}}, "Sc-Ti": {"shortest_A": 3.02, "within_3.96_A": {"pairs_per_nm2": 10.4, "mean_A": 3.02}}}, "work_of_separation_J_m2": 3.39, "work_of_parting_one_layer_within_the_wire_J_m2": 2.6, "found_by": "learned potentials' searches over translations and the number of the wire's formula units, with the lowest forms relaxed in r²SCAN. The orientation and termination were chosen, and the interface was kept sharp."}, "in_the_perfect_crystal": [{"form": "in place of Al", "r²SCAN": {"site_without_the_guest": {"neighbours": "4 Sc at a mean 2.89 Å and 8 Al at a mean 2.89 Å", "Voronoi_volume_A3": 17.1}, "guest_to_neighbours_A": {"Al": [2.9, 2.9, 2.9, 2.9, 2.91, 2.91, 2.91, 2.91], "Sc": [2.97, 2.97, 2.97, 2.97]}, "guest_Voronoi_volume_A3": 17.7, "largest_move_of_the_host_A": 0.08, "guest_Bader_charge_e": 1.22, "guest_Hirshfeld_moment_muB": 0.0}, "PBEsol": {"guest_Hirshfeld_moment_muB": 0.0}, "RPBE": {"guest_Hirshfeld_moment_muB": 0.0}}], "at_the_interface": [{"form": "in place of Al, 3.6 Å from the plane", "such_places_per_nm2": 10.37, "r²SCAN": {"site_without_the_guest": {"neighbours": "4 Sc at a mean 2.88 Å and 8 Al at a mean 2.90 Å", "Voronoi_volume_A3": 17.1}, "guest_to_neighbours_A": {"Sc": [2.89, 2.96, 2.96, 2.99], "Al": [2.9, 2.9, 2.92, 2.92, 2.93, 2.93, 2.94, 2.94]}, "guest_Voronoi_volume_A3": 17.8, "largest_move_of_the_host_A": 0.09, "guest_Hirshfeld_moment_muB": 0.0, "segregation_energy_eV": -0.14}, "PBEsol": {"guest_Hirshfeld_moment_muB": 0.0}, "RPBE": {"guest_Hirshfeld_moment_muB": 0.0}}, {"form": "in place of Al, 1.2 Å from the plane", "such_places_per_nm2": 10.37, "r²SCAN": {"site_without_the_guest": {"neighbours": "3 Ti at a mean 2.86 Å, 6 Al at a mean 2.89 Å and 3 Sc at a mean 2.92 Å", "Voronoi_volume_A3": 17.1}, "guest_to_neighbours_A": {"Ti": [2.85, 2.94, 2.94], "Al": [2.87, 2.88, 2.96, 2.96, 2.99, 2.99], "Sc": [2.96, 2.96, 3.06]}, "guest_Voronoi_volume_A3": 18.1, "largest_move_of_the_host_A": 0.14, "guest_Hirshfeld_moment_muB": 0.0, "segregation_energy_eV": 0.05}}], "lowest_form": {"segregation_energy_eV": {"r²SCAN": -0.14, "PBEsol": -0.13, "RPBE": -0.08}, "agreement": "The methods agree on the sign. In r²SCAN, PBEsol and RPBE the interface binds the guest. They span 0.06 eV, or 43% of the largest."}, "cohesion": {"method": "The cell is parted between its two materials by 13 Å of vacuum, with a dipole correction, and relaxed. The change in the work of separation is the guest's energy on the faces less that in its lowest form at the interface (Rice and Wang's measure), so a positive one strengthens it and a negative one embrittles it. This is ideal brittle parting, with no plasticity, and it matters only as far as the guest gathers there. r²SCAN relaxed 2 of the potential's forms on the faces. The two materials stay joined at the cell's second interface.", "lab_check": "This sort missed its lab check, of the sign of a guest's effect on adhesion. With the guest in the lowest form that counted on either face, r²SCAN (in some cases r²SCAN+rVV10) had the right sign in 12 of 13 cases where it lowers a measured adhesion, and in 6 of 11 where it raises one (3 of 11 before we found values on oxides' faces unsound, and stopped counting them). With the guest kept on the wire's face those were 9 of 13 and 9 of 11. Most of the measurements are loose, and a bare face can be far more reactive than a real one.", "doubts": ["Some of these results are doubtful; see the notes after them."], "with_the_guest_on_the_face_of_the_wire": {"form": "in place of Al, 0.3 Å beyond the outermost plane of the face of Al3Sc", "r²SCAN": {"site_without_the_guest": {"neighbours": "6 Al at a mean 2.91 Å and 3 Sc at a mean 2.95 Å"}, "guest_off_that_site_A": 0.32, "guest_to_neighbours_A": {"Al": [2.97, 2.97, 3.0, 3.0, 3.18, 3.19], "Sc": [2.97, 2.97, 3.25]}, "largest_move_of_the_host_A": 0.12, "guest_Bader_charge_e": 1.12, "guest_Hirshfeld_moment_muB": 0.54, "change_in_work_function_eV": -0.29, "segregation_energy_eV": -0.67}, "PBEsol": {"guest_Hirshfeld_moment_muB": 0.0}, "RPBE": {"guest_Hirshfeld_moment_muB": 0.32}, "change_in_work_of_separation_eV_per_guest": {"r²SCAN": -0.53, "PBEsol": -0.35, "RPBE": -0.34}, "at_this_coverage": {"r²SCAN": {"J_m2": -0.1, "percent_of_the_clean_work": -2.9}}, "agreement": "The methods agree on the sign. In r²SCAN, PBEsol and RPBE it lowers the work of this parting, which may not be the easiest. They span 0.19 eV, or 36% of the largest."}, "with_the_guest_on_the_face_of_the_other_material": "No form there counted, so there's no value, though that parting may be the easier one.", "notes_on_the_results": {"doubts": ["In r²SCAN, PBEsol and RPBE, on the faces, the cell without the guest is magnetic, and the guest can change its moments.", "The clean Al3Sc parts more easily within itself, so this isn't where the joint would break, and its own atoms may also gain by staying on the other face."]}}, "structure": {"about": "The lowest form at the interface, relaxed in r²SCAN, in Å, from the guest outwards. The interface is normal to z.", "cell": [[8.669, 5.005, 0.0], [-8.669, 5.005, 0.0], [-2.89, 1.668, 23.633]], "atoms": "Sc 0.00 0.00 0.00; Sc -1.49 0.86 2.32; Al 2.90 0.00 -0.03; Al 1.45 -2.51 -0.03; Al 1.43 0.80 2.41; Al 0.03 -1.64 2.42; Al -1.44 2.55 0.01; Al -2.93 -0.03 0.01; Al 0.02 1.67 -2.42; Al -1.44 -0.85 -2.42; Sc 1.48 2.56 -0.03; Sc -1.48 -2.56 -0.03; Sc 1.49 -0.86 -2.45; Al 2.83 -1.63 2.39; Al -2.88 1.66 -2.39; Al 2.88 1.66 -2.40; Al 0.00 -3.33 -2.41; Al -0.04 3.35 2.40; Al -2.93 -1.64 2.41; Ti 0.00 -0.01 4.82; Sc 4.34 0.85 2.29; Al -4.34 -2.48 0.00; Sc 4.33 -2.50 -0.04; Sc -4.35 -0.84 -2.38; Al -2.86 3.37 2.40; Al 1.44 4.17 -2.41; Al -4.35 0.78 2.40; Al 4.35 -0.85 -2.41; Al 2.90 -3.35 -2.41; Al 1.44 0.84 -4.77; Al -0.01 -1.67 -4.77; Sc -1.45 0.83 -4.80; Ti 1.45 2.51 4.61; Ti -1.45 -2.51 4.61; Ti 2.87 0.00 4.78; Ti 1.44 -2.49 4.78; Ti -1.44 2.52 4.79; Ti -2.91 -0.02 4.79; Al -5.76 0.01 -0.01; Al 5.78 -0.03 -0.01; Al 0.00 3.33 -4.76; Al -2.89 -1.67 -4.76; Al 2.90 -1.68 -4.78; Al -5.73 -1.64 2.41; Al 5.78 1.67 -2.41; Al 2.88 3.34 -4.76; Al -4.34 0.83 -4.76; Sc 4.33 0.83 -4.79; Sc 1.44 -4.17 -4.79; Ti -4.34 2.50 4.59; Ti -0.01 5.00 4.81; Ti -4.33 -2.50 4.80; Al -0.02 0.01 -7.16; Ti 0.02 1.69 7.01; Ti -1.46 -0.87 7.02; Ti 1.45 -0.84 7.11; Ti -5.77 0.00 4.80; Ti 5.78 -0.01 4.80; Sc -7.24 0.82 2.29; Sc 7.23 -0.82 -2.38; Al 7.22 0.77 2.42; Al 5.78 -1.67 -4.76; Sc 1.44 2.50 -7.13; Sc -1.45 -2.51 -7.13; Al -1.45 2.48 -7.15; Al -2.88 0.01 -7.15; Al 2.91 0.01 -7.16; Al 1.44 -2.53 -7.16; Ti 2.86 1.68 7.02; Ti -0.02 -3.32 7.02; Ti -2.92 1.68 7.00; Ti 1.45 4.14 7.02; Ti -2.87 -3.33 7.02; Ti 4.33 -0.86 7.01; Ti -1.45 4.17 7.12; Ti -4.34 -0.83 7.12; Al 8.65 -0.01 0.00; Al 7.22 0.83 -4.76; Sc 4.33 -2.51 -7.13; Al 4.33 2.48 -7.15; Al 0.01 -5.00 -7.15; Al 5.76 0.01 -7.15; Al -5.80 0.01 -7.15; Ti -5.76 1.68 7.01; Ti 0.02 -0.02 9.49; Sc 1.44 -0.84 -9.43; Al -0.05 1.64 -9.55; Al -1.45 -0.78 -9.55; Ti 1.44 2.50 9.37; Ti -1.45 -2.51 9.37; Ti 2.86 -0.02 9.48; Ti 1.44 -2.48 9.48; Ti -1.45 2.53 9.48; Ti -2.92 -0.02 9.48; Al -2.85 1.64 -9.55; Al 2.93 1.64 -9.55; Al 0.04 -3.37 -9.55; Sc -4.34 -0.84 -9.43; Al 4.33 -0.78 -9.55; Al 2.84 -3.37 -9.55; Ti -4.34 2.50 9.37; Ti -0.03 4.99 9.48; Ti -4.34 -2.47 9.48; Ti -5.76 -0.02 9.48; Ti 5.80 -0.02 9.48; Al 5.73 1.64 -9.55; Ti 0.01 1.67 11.70; Ti -1.45 -0.85 11.70; Sc 7.22 -0.84 -9.43; Al -7.23 -0.78 -9.55; Ti 1.44 2.50 -11.73; Ti -1.45 -2.50 -11.73; Ti 2.87 1.67 11.70; Ti -0.02 -3.33 11.70; Ti -2.91 1.67 11.70; Ti 1.44 4.16 11.70; Ti -2.88 -3.33 11.70; Ti 4.33 -0.85 11.70; Ti 4.33 -2.50 -11.73; Ti -5.77 1.67 11.70"}, "run_times": ["relaxations with the learned potential PET-MAD, which propose the guest's sites, 3 runs (108 to 120 atoms): 33 to 77 s each on 16 vCPUs (AMD EPYC).", "r²SCAN relaxation, 11 runs (108 to 120 atoms): 44 to 1,040 s each on 8 vCPUs (AMD EPYC, Intel Xeon).", "r²SCAN single point, with a search for lower electronic states, in the DFT code, 5 runs (108 to 120 atoms): 219 to 1,338 s each on 8 vCPUs (AMD EPYC, Intel Xeon).", "PBEsol stresses of the perfect crystal, for its lattice, in the DFT code (4 atoms): 5 s on 16 vCPUs (AMD EPYC).", "PBEsol single point, with a search for lower electronic states, in the DFT code, 4 runs (108 to 120 atoms): 105 to 501 s each on 8 vCPUs (AMD EPYC, Intel Xeon).", "RPBE stresses of the perfect crystal, for its lattice, in the DFT code (4 atoms): 5 s on 16 vCPUs (AMD EPYC).", "RPBE single point, with a search for lower electronic states, in the DFT code, 4 runs (108 to 120 atoms): 114 to 363 s each on 8 vCPUs (AMD EPYC).", "r²SCAN single point, with a search for lower electronic states, in the DFT code (120 atoms): 1,505 s on 16 vCPUs (AMD EPYC).", "r²SCAN single point, with a search for lower electronic states, in the DFT code, 3 runs (120 atoms): 33 to 78 s each on one H200.", "PBEsol single point, with a search for lower electronic states, in the DFT code, 3 runs (120 atoms): 25 to 46 s each on one H200.", "RPBE single point, with a search for lower electronic states, in the DFT code, 3 runs (120 atoms): 33 to 40 s each on one H200."]}